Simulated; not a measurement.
{"formula": "CsYCdSe3", "space_group": "Cmcm", "property": "relaxed structure and ground state", "method": {"name": "revPBE+D3", "program": "dft", "in_general": "The crystal is relaxed with density functional theory in a plane-wave PAW code, using revPBE+D3, with spin. That is revPBE, a GGA functional, with the D3(BJ) correction for dispersion forces. DFT starts from a learned potential's guess (PET-MAD or PET-OMat) where that lies near the starting structure, and from the starting structure too where the guess goes far. A few collinear magnetic orders are tried wherever a moment survives, and the relaxation keeps the starting symmetry unless such an order lowers it. All this is at 0 K, for perfectly ordered crystals, without zero-point energy, spin–orbit coupling or a Hubbard U."}, "values": {"volume_Å3_per_atom": 30.75, "density_g_per_cm3": 5.14, "formation_energy_eV_per_atom": -1.36, "band_gap_eV": 2.25, "least_direct_gap_eV": 2.25, "magnetic_order": "none"}, "structure": {"cell": {"a": 4.208, "b": 15.935, "c": 11.005}, "sites": [["Cs", "4c", 0, 0.2558, 0.25], ["Y", "4a", 0, 0, 0], ["Cd", "4c", 0, 0.5423, 0.25], ["Se", "4c", 0, 0.9386, 0.25], ["Se", "8f", 0, 0.379, 0.5423]], "relaxed_in": "revPBE+D3", "starting_structure": "a measured one from the Crystallography Open Database", "before_relaxation": {"space_group": "Cmcm", "cell": {"a": 4.239, "b": 15.819, "c": 11.064}, "sites": [["Cs", "4c", 0, 0.2576, 0.25], ["Y", "4a", 0, 0, 0], ["Cd", "4c", 0, 0.5423, 0.25], ["Se", "4c", 0, 0.9408, 0.25], ["Se", "8f", 0, 0.3796, 0.5451]]}}, "measured": ["Measured at 153 K: a = 4.239 Å, b = 15.819 Å and c = 11.064 Å (Mitchell et al., Inorganic Chemistry, 2003; COD 4313788). The relaxed volume is 0.5% smaller. In the measured cell, the relaxed fractional coordinates put every atom within 0.04 Å of its measured place."], "notes_on_the_results": {"notes": ["Relaxed CsYCdSe₃: space group Cmcm, 12 atoms in the primitive cell, 30.75 Å³ per atom, 5.14 g/cm³", "Neighbours: Cs has 8 Se (2 at 3.59, 2 at 3.77 and 4 at 3.78 Å). Y has 6 Se (4 at 2.89 and 2 at 2.92 Å) [YSe₆ octahedron, angles 86 to 94°]. Cd has 4 Se (2 at 2.61 and 2 at 2.67 Å) [CdSe₄ tetrahedron, angles 104 to 122°]. Se1 has 2 Cd at 2.67 Å, 2 Y at 2.92 Å and 2 Cs at 3.59 Å. Se2 has 1 Cd at 2.61 Å, 2 Y at 2.89 Å and 3 Cs (1 at 3.77 and 2 at 3.78 Å). The shortest Y–Cd distance is 3.53 Å.", "Formation energy: −1.360 eV per atom, from bcc Cs (space group Im-3m), hcp Y (space group P6_3/mmc), hcp Cd (space group P6_3/mmc) and trigonal Se (space group P3_121).", "Magnetism: no moments survive from a start with parallel spins.", "Band gap (revPBE+D3): 2.25 eV, direct, at Γ."]}, "run_times": {"this_calculation": ["revPBE+D3 single point, 2 runs (12 atoms): 12 s (24 k-points, spin-polarised) and 27 s (120 k-points) on 4 vCPUs (AMD EPYC).", "revPBE+D3 relaxation (12 atoms, 24 k-points, 6 steps): 14 s on 4 vCPUs (AMD EPYC).", "revPBE+D3 single point with band energies, 2 runs (12 atoms, 24 k-points): 12 s (bands at 4 k-points) and 26 s (bands at 49 k-points) on 4 vCPUs (AMD EPYC).", "s-dftd3, D3 dispersion energies at several volumes (12 atoms): 1 s on 4 vCPUs (Intel Xeon).", "Together these used 6.1 vCPU-minutes."]}}